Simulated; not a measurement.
{"material": "amorphous Hf₀.₈Al₀.₂O₁.₉ on monolayer MoSe₂", "family": "amorphous insulators on monolayer channels", "design": {"channel": "MoSe2", "host": "Hf", "guest": "Al", "share": 0.2, "nitrogen": 0}, "what": "one cell of amorphous Hf₀.₈Al₀.₂O₁.₉", "formula": "Al8Hf32O76", "method": "Quenched from the melt with the learned potential PET-MAD, which also gave the vibrations, and relaxed with its cell in r²SCAN (our DFT code). The gap with vibrations is from one snapshot, so its difference from the gap at rest is noisy. A gap is at Γ. It passes over one filled level for every 20 anions, and up to as many empty ones that are spread over fewer than ten atoms. The optical permittivity is from r²SCAN in VASP.", "check_against_measurements": {"summary": "This method failed its check, against 20 barriers for holes by photoemission on MoS₂ and WS₂ of one or more layers. A change of insulator was 1.31 eV off (root mean square), where 0.5 was allowed and predicting no change gives 1.28. The values were 1.0 eV off, and the worst, one each of TiO₂ and ZnO, 2.5 eV. Three changes of channel on silica were 0.95 eV off, against 0.57. Six conduction edges by internal photoemission were from 0.4 eV too low to 1.4 eV too high. These figures are from before hydrogen was tethered to the anions in the melt. The channel's gap, which the barrier for electrons subtracts, is unchecked, as are the density, the permittivity and the bonds.", "properties": {}}, "caveats": ["By our own rule, a cell is partly crystallised if its cations' strongest Bragg peak is over half a perfect crystal's. Glassy ones have 0.15 to 0.4 of it, and some lie between.", "The hybrid's gaps of these glasses can miss those of real films by about 2 eV either way. Silica's is 9.9 eV against a measured 8.9 (Afanas'ev and Stesmans, 2000)."], "quench_ps": 14.7, "partly_crystallised": false, "density_g_cm3": 7.856, "optical_permittivity_zz": 3.791, "gap_ev": {"r2scan": 4.603, "hse06": 5.686, "dielectric_dependent_pbe0": 6.573, "dielectric_dependent_pbe0_with_vibrations": 6.382}, "cations": {"Al": {"anions_around": 4.25, "median_bond_angstrom": 1.78}, "Hf": {"anions_around": 6.25, "median_bond_angstrom": 2.112}}, "largest_force_left_ev_angstrom": 0.019, "structure_from_learned_potential": {"lattice_angstrom": [[11.477, 0.0, 0.0], [0.0, 11.477, 0.0], [0.0, 0.0, 11.477]], "sites_fractional": [["O", 0.1512, 0.9617, 0.3769], ["Al", 0.1158, 0.2766, 0.8576], ["O", 0.9841, 0.8923, 0.2118], ["O", 0.0131, 0.4976, 0.4021], ["Hf", 0.8681, 0.5741, 0.0301], ["O", 0.6974, 0.9823, 0.5821], ["Hf", 0.1556, 0.7279, 0.761], ["O", 0.7489, 0.7824, 0.3362], ["Hf", 0.2666, 0.4853, 0.6684], ["O", 0.7729, 0.6414, 0.8747], ["O", 0.3314, 0.438, 0.2841], ["Hf", 0.0549, 0.042, 0.2551], ["O", 0.4349, 0.4957, 0.5827], ["Hf", 0.7166, 0.8111, 0.9435], ["O", 0.9549, 0.4928, 0.8844], ["O", 0.2114, 0.8048, 0.1163], ["Hf", 0.493, 0.6752, 0.6671], ["Hf", 0.2902, 0.0547, 0.4463], ["O", 0.5693, 0.7086, 0.963], ["Hf", 0.1421, 0.6234, 0.4447], ["O", 0.1558, 0.4172, 0.8058], ["O", 0.5658, 0.9261, 0.4273], ["O", 0.35, 0.2583, 0.146], ["O", 0.4019, 0.0611, 0.3068], ["O", 0.6642, 0.5784, 0.1023], ["Hf", 0.2211, 0.9368, 0.0169], ["O", 0.5029, 0.1637, 0.8412], ["O", 0.1404, 0.6048, 0.2613], ["Hf", 0.688, 0.8112, 0.4942], ["O", 0.6209, 0.1476, 0.3847], ["O", 0.0407, 0.7552, 0.4373], ["Hf", 0.4603, 0.9742, 0.8309], ["O", 0.1324, 0.6036, 0.627], ["O", 0.312, 0.6685, 0.4119], ["O", 0.921, 0.3332, 0.675], ["O", 0.9376, 0.0487, 0.407], ["O", 0.3451, 0.9036, 0.4933], ["Hf", 0.0243, 0.9093, 0.5019], ["Hf", 0.4715, 0.2346, 0.2849], ["O", 0.7797, 0.1247, 0.7501], ["O", 0.3291, 0.2422, 0.4295], ["Hf", 0.4606, 0.2969, 0.5666], ["Hf", 0.8702, 0.2741, 0.0771], ["O", 0.5497, 0.1138, 0.154], ["Al", 0.1064, 0.4995, 0.933], ["Al", 0.5846, 0.0581, 0.5085], ["Hf", 0.8, 0.157, 0.337], ["O", 0.6168, 0.9683, 0.9103], ["O", 0.7552, 0.4714, 0.4102], ["O", 0.777, 0.299, 0.2352], ["O", 0.3438, 0.3149, 0.7045], ["Al", 0.3559, 0.2106, 0.8181], ["O", 0.0406, 0.5561, 0.074], ["O", 0.7891, 0.8645, 0.7905], ["Hf", 0.9775, 0.1871, 0.5944], ["Al", 0.8058, 0.9847, 0.6945], ["O", 0.3116, 0.0659, 0.7676], ["O", 0.8691, 0.5376, 0.2105], ["O", 0.4509, 0.8121, 0.2639], ["O", 0.5531, 0.5592, 0.7705], ["Al", 0.4069, 0.7927, 0.4138], ["Hf", 0.6768, 0.0556, 0.0488], ["O", 0.7495, 0.1962, 0.9812], ["Hf", 0.545, 0.9664, 0.2588], ["Hf", 0.2108, 0.6363, 0.1038], ["O", 0.7874, 0.4196, 0.0406], ["O", 0.9909, 0.72, 0.7838], ["O", 0.5513, 0.3628, 0.1897], ["O", 0.8598, 0.8202, 0.5646], ["O", 0.1472, 0.0841, 0.5628], ["O", 0.8421, 0.2469, 0.4838], ["O", 0.4537, 0.1145, 0.5604], ["O", 0.61, 0.2758, 0.6422], ["Hf", 0.1483, 0.016, 0.7255], ["Hf", 0.179, 0.2551, 0.1088], ["O", 0.8091, 0.9482, 0.0316], ["O", 0.9544, 0.01, 0.6491], ["O", 0.171, 0.1816, 0.2818], ["O", 0.8586, 0.5401, 0.6436], ["O", 0.065, 0.2935, 0.4923], ["Hf", 0.8403, 0.7091, 0.7048], ["O", 0.1776, 0.6392, 0.9215], ["Hf", 0.6992, 0.4658, 0.2436], ["Al", 0.8691, 0.4438, 0.7669], ["O", 0.7329, 0.0143, 0.2388], ["Hf", 0.6227, 0.5277, 0.9159], ["O", 0.2461, 0.2266, 0.9254], ["Hf", 0.4292, 0.5257, 0.4019], ["O", 0.2389, 0.4607, 0.4939], ["O", 0.6717, 0.7133, 0.64], ["O", 0.1429, 0.0729, 0.0915], ["O", 0.4971, 0.4171, 0.9591], ["Hf", 0.1838, 0.3373, 0.3745], ["O", 0.3859, 0.6086, 0.1075], ["O", 0.0685, 0.1716, 0.7613], ["Hf", 0.4034, 0.4241, 0.102], ["O", 0.1598, 0.8942, 0.8611], ["O", 0.5146, 0.3628, 0.4132], ["O", 0.2278, 0.4387, 0.042], ["O", 0.1372, 0.8615, 0.6377], ["Hf", 0.886, 0.4255, 0.5039], ["O", 0.7307, 0.4, 0.822], ["O", 0.3219, 0.641, 0.7261], ["Al", 0.0181, 0.5104, 0.2378], ["O", 0.0314, 0.286, 0.9903], ["O", 0.0824, 0.3679, 0.2199], ["Hf", 0.5362, 0.698, 0.1439], ["O", 0.3845, 0.9478, 0.9805], ["O", 0.8284, 0.7397, 0.0681], ["O", 0.5522, 0.5804, 0.2878], ["Hf", 0.6658, 0.2374, 0.7975], ["O", 0.5173, 0.7107, 0.4885], ["O", 0.6204, 0.8611, 0.124], ["Hf", 0.8212, 0.8591, 0.1966], ["O", 0.9242, 0.15, 0.1953], ["O", 0.4717, 0.837, 0.7352]]}, "structure_after_r2scan": {"lattice_angstrom": [[11.276, 0.055, 0.287], [0.055, 11.738, 0.042], [0.287, 0.042, 11.415]], "sites_fractional": [["O", 0.1559, 0.9694, 0.3787], ["Al", 0.1144, 0.2791, 0.8564], ["O", 0.0167, 0.9086, 0.1642], ["O", 0.0076, 0.5007, 0.4052], ["Hf", 0.8641, 0.5756, 0.0346], ["O", 0.6939, 0.9789, 0.5854], ["Hf", 0.1534, 0.729, 0.7586], ["O", 0.7755, 0.7956, 0.3336], ["Hf", 0.2666, 0.4854, 0.6606], ["O", 0.7697, 0.6445, 0.8757], ["O", 0.3312, 0.427, 0.2785], ["Hf", 0.0628, 0.0486, 0.2569], ["O", 0.4346, 0.4782, 0.5746], ["Hf", 0.7172, 0.8111, 0.9496], ["O", 0.9532, 0.4955, 0.8869], ["O", 0.2273, 0.7861, 0.1144], ["Hf", 0.4914, 0.6977, 0.6723], ["Hf", 0.2948, 0.0543, 0.4538], ["O", 0.5639, 0.7143, 0.9687], ["Hf", 0.1388, 0.6231, 0.4415], ["O", 0.1535, 0.4167, 0.8011], ["O", 0.5797, 0.9296, 0.4188], ["O", 0.3536, 0.2552, 0.1391], ["O", 0.4053, 0.0598, 0.3085], ["O", 0.6691, 0.5808, 0.0996], ["Hf", 0.1818, 0.921, 0.0306], ["O", 0.495, 0.1621, 0.8448], ["O", 0.1443, 0.5976, 0.2587], ["Hf", 0.6969, 0.8152, 0.4907], ["O", 0.6226, 0.1478, 0.39], ["O", 0.0554, 0.7643, 0.43], ["Hf", 0.4502, 0.9787, 0.8507], ["O", 0.1308, 0.6063, 0.6238], ["O", 0.3165, 0.6631, 0.4141], ["O", 0.9108, 0.3321, 0.6841], ["O", 0.9272, 0.0228, 0.3895], ["O", 0.3473, 0.9028, 0.4955], ["Hf", 0.0233, 0.9105, 0.5035], ["Hf", 0.4722, 0.2312, 0.2763], ["O", 0.7515, 0.1228, 0.7658], ["O", 0.3307, 0.2396, 0.4256], ["Hf", 0.4683, 0.2938, 0.5605], ["Hf", 0.8697, 0.2751, 0.0832], ["O", 0.5544, 0.1115, 0.1519], ["Al", 0.1064, 0.4978, 0.9314], ["Al", 0.5834, 0.0518, 0.5085], ["Hf", 0.8004, 0.153, 0.3404], ["O", 0.6067, 0.9636, 0.9273], ["O", 0.7536, 0.4586, 0.4149], ["O", 0.7733, 0.2947, 0.2441], ["O", 0.3388, 0.3087, 0.6948], ["Al", 0.3506, 0.2058, 0.8073], ["O", 0.0405, 0.5533, 0.0752], ["O", 0.7832, 0.8646, 0.7892], ["Hf", 0.9797, 0.1916, 0.6062], ["Al", 0.7912, 0.9915, 0.7032], ["O", 0.3047, 0.0636, 0.7675], ["O", 0.8656, 0.5417, 0.218], ["O", 0.4522, 0.8115, 0.2671], ["O", 0.5408, 0.5726, 0.7704], ["Al", 0.4041, 0.788, 0.4169], ["Hf", 0.6882, 0.0592, 0.0427], ["O", 0.753, 0.2043, 0.9836], ["Hf", 0.5484, 0.9619, 0.254], ["Hf", 0.2174, 0.6252, 0.0961], ["O", 0.7928, 0.4196, 0.0589], ["O", 0.9874, 0.7155, 0.7873], ["O", 0.5537, 0.362, 0.1793], ["O", 0.8677, 0.8169, 0.5624], ["O", 0.1435, 0.0875, 0.569], ["O", 0.8511, 0.2353, 0.4853], ["O", 0.452, 0.1134, 0.5631], ["O", 0.6094, 0.2864, 0.6506], ["Hf", 0.1407, 0.0145, 0.734], ["Hf", 0.1805, 0.2546, 0.1043], ["O", 0.8184, 0.9482, 0.0192], ["O", 0.941, 0.0179, 0.6484], ["O", 0.1689, 0.185, 0.2819], ["O", 0.8616, 0.5408, 0.6444], ["O", 0.0647, 0.3019, 0.5013], ["Hf", 0.8406, 0.71, 0.7027], ["O", 0.1797, 0.6344, 0.9145], ["Hf", 0.6994, 0.4611, 0.2461], ["Al", 0.8695, 0.45, 0.7709], ["O", 0.7386, 0.0166, 0.2256], ["Hf", 0.6158, 0.5395, 0.9091], ["O", 0.245, 0.2323, 0.9207], ["Hf", 0.4214, 0.5112, 0.3976], ["O", 0.2379, 0.462, 0.4866], ["O", 0.6745, 0.7173, 0.6398], ["O", 0.1509, 0.0804, 0.0902], ["O", 0.5103, 0.4041, 0.9448], ["Hf", 0.1848, 0.3362, 0.3715], ["O", 0.3961, 0.5931, 0.1055], ["O", 0.0618, 0.1703, 0.7719], ["Hf", 0.4094, 0.4148, 0.09], ["O", 0.1424, 0.891, 0.8655], ["O", 0.52, 0.3572, 0.4006], ["O", 0.2329, 0.4368, 0.034], ["O", 0.1322, 0.867, 0.6413], ["Hf", 0.8834, 0.4198, 0.5082], ["O", 0.7275, 0.4123, 0.8293], ["O", 0.3201, 0.6424, 0.7101], ["Al", 0.0169, 0.5097, 0.239], ["O", 0.0321, 0.2936, 0.9931], ["O", 0.0817, 0.3686, 0.2227], ["Hf", 0.5366, 0.6945, 0.1491], ["O", 0.35, 0.9512, 0.9873], ["O", 0.8416, 0.7434, 0.0661], ["O", 0.5535, 0.579, 0.2932], ["Hf", 0.6525, 0.2528, 0.8093], ["O", 0.5221, 0.7278, 0.4952], ["O", 0.6355, 0.8499, 0.1304], ["Hf", 0.8425, 0.8689, 0.1855], ["O", 0.9314, 0.1542, 0.1981], ["O", 0.4635, 0.8454, 0.7506]]}, "run_times": ["r²SCAN and HSE06 on the channel in our DFT code, 2 runs (3 to 12 atoms): 10 to 58 s each on 16 vCPUs (AMD EPYC).", "melt, quench and vibrations of the glass with PET-MAD, 6 runs (116 atoms): 1,861 to 2,797 s each on 4 vCPUs (AMD EPYC).", "r²SCAN relaxation of the glass in our DFT code, 6 runs (116 atoms): 190 to 754 s each on 16 vCPUs (AMD EPYC, Intel Xeon).", "levels of the glass in our DFT code, once with HSE06 and twice with dielectric-dependent PBE0, 6 runs (116 atoms): 586 to 992 s each on 16 vCPUs (AMD EPYC, Intel Xeon).", "melt and quench of the film with PET-MAD, 16 runs (128 atoms): 2,129 to 2,770 s each on 4 vCPUs (AMD EPYC).", "relaxation of the sheet on the film with PET-MAD and D3, 16 runs (164 atoms): 419 to 1,686 s each on 4 vCPUs (AMD EPYC).", "r²SCAN+rVV10 relaxation of the stack in our DFT code, 16 runs (164 atoms): 115 to 272 s each on 16 vCPUs (AMD EPYC)."]}